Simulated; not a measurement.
{"formula": "C4H10N16O8", "space_group": "P-1", "property": "Bader charges", "method": {"name": "r²SCAN+rVV10, with Bader's analysis of the density", "program": "our DFT code", "known_error": "In our tests on over 100 crystals, our DFT code's and VASP's mean charges of an element differed by 0.01 e in the median, and by about 0.3 e at most, in perchlorates, where our DFT code's match a calculation with all the electrons."}, "notes": ["Sites are numbered by element in the order of the structure's list, and are given only where an element's atoms differ by 0.05 e or more.", "A Bader charge is not an oxidation state: in a salt it's usually smaller, and in an alloy it also counts how the atoms share the space.", "Our own script averages the atoms' charges, and gives any maximum of the density on a bond between two like atoms of a non-metal or metalloid to those atoms.", "The remaining notes are on the crystal's structure and ground state.", "In a crystal of molecules, the gap in r²SCAN+rVV10 was typically 35 to 45% narrower than by G₀W₀ in our tests."], "structure": {"cell": {"a": 6.423, "b": 7.584, "c": 8.376, "alpha": 97.59, "beta": 106.58, "gamma": 111.45}, "sites": [["C", "2i", 0.0277, 0.0429, 0.0892], ["C", "2i", 0.231, 0.1723, 0.3667], ["H", "2i", 0.0616, 0.7885, 0.5936], ["H", "2i", 0.3992, 0.9235, 0.1595], ["H", "2i", 0.4073, 0.3309, 0.618], ["H", "2i", 0.439, 0.7693, 0.4745], ["H", "2i", 0.4758, 0.8466, 0.8524], ["O", "2i", 0.1068, 0.748, 0.3839], ["O", "2i", 0.2388, 0.5021, 0.6972], ["O", "2i", 0.2769, 0.473, 0.1675], ["O", "2i", 0.4153, 0.669, 0.0202], ["N", "2i", 0.0123, 0.169, 0.3235], ["N", "2i", 0.0809, 0.3698, 0.8918], ["N", "2i", 0.0789, 0.3841, 0.7325], ["N", "2i", 0.1163, 0.9119, 0.8491], ["N", "2i", 0.2442, 0.0905, 0.2184], ["N", "2i", 0.2713, 0.5136, 0.0292], ["N", "2i", 0.4027, 0.2346, 0.5196], ["N", "2i", 0.4482, 0.0668, 0.2172]], "relaxed_in": "r²SCAN+rVV10", "starting_structure": "a measured one from the Crystallography Open Database"}, "values": {"mean_charges_e": {"C": 1.45, "H": 0.5, "O": -0.52, "N": -0.41}, "charges_of_unlike_sites_e": {"C1": 1.14, "C2": 1.77, "H1": 0.55, "H2": 0.45, "H3": 0.51, "H4": 0.51, "H5": 0.46, "O1": -0.57, "O2": -0.5, "O3": -0.51, "O4": -0.52, "N1": -0.88, "N2": -0.12, "N3": 0.65, "N4": -0.7, "N5": -0.92, "N6": 0.68, "N7": -1.31, "N8": -0.69}, "mean_basin_volumes_Å3": {"C": 5.2, "H": 2.7, "O": 14.8, "N": 11.5}}, "ground_state": {"method": "r²SCAN+rVV10", "program": "our DFT code", "energy_above_hull_meV_per_atom": 557, "magnetic_order": "none"}, "run_times": {"this_property": ["Our DFT code, r²SCAN+rVV10 single point with Bader charges (38 atoms, 120 k-points): 15 s on 16 vCPUs (AMD EPYC)."]}}